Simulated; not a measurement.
{"formula": "Cu(C7H5O2)(N3)", "space_group": "Pnma", "property": "a calculation that gave no result", "of": {"calculation": "magnetocrystalline anisotropy", "settings": {"functional": "r2SCAN", "self-consistent": true}}, "method": {"name": "magnetocrystalline anisotropy, for the crystal as relaxed in r²SCAN+rVV10", "program": "dft"}, "notes": ["The remaining notes are on the crystal's structure and ground state.", "r²SCAN makes azides too stable beside N₂. So an azide can seem stable though the real one would release energy by giving off N₂.", "Without a U, the gap in r²SCAN+rVV10 of a compound with moments on an open d shell can be several times too narrow.", "r²SCAN+rVV10 can choose the wrong magnetic order, or give one to a crystal that really has none."], "caution": "The crystal's structure or ground state is in some doubt; see the notes after the results.", "structure": {"cell": {"a": 6.586, "b": 7.018, "c": 16.054}, "sites": [["Cu", "4a", 0, 0, 0], ["C", "4c", 0.0288, 0.25, 0.3944], ["C", "4c", 0.3249, 0.25, 0.0651], ["C", "4c", 0.4022, 0.25, 0.3129], ["C", "8d", 0.1222, 0.0779, 0.3736], ["C", "8d", 0.1917, 0.5781, 0.8328], ["O", "8d", 0.2471, 0.0889, 0.0505], ["N", "4c", 0.2544, 0.25, 0.6759], ["N", "4c", 0.3447, 0.25, 0.6152], ["N", "4c", 0.4465, 0.25, 0.5523], ["H", "4c", 0.5474, 0.25, 0.2813], ["H", "8d", 0.0467, 0.5547, 0.3884], ["H", "8d", 0.1229, 0.055, 0.8137]], "relaxed_in": "r²SCAN+rVV10", "starting_structure": "a measured one from the Crystallography Open Database"}, "ground_state": {"method": "r²SCAN+rVV10", "program": "dft", "energy_above_hull_meV_per_atom": 318, "magnetic_order": "ferromagnetic", "kind_of_order_is_decided_in_this_method": false}, "notes_on_the_results": {"notes": ["The anisotropy is not settled, since in a self-consistent run the spins cant by 35°, so that the order is no longer collinear. The finest k-mesh has 18 points, with a smearing of 0.05 eV.", "The remaining notes are on the crystal's structure and ground state.", "Its volume ends 8% smaller than in the measured structure from which it began. The calculation leaves out thermal and zero-point expansion.", "The magnetic order is undecided, since the lowest states are too close to rank with confidence."]}, "run_times": {"this_calculation": ["r²SCAN single point with force-theorem magnetic anisotropy, stopped by an error (72 atoms, 18 k-points, spin-polarised): 2.1 min on 16 vCPUs (AMD EPYC).", "r²SCAN single point (72 atoms, 18 k-points, spin-polarised): 49 s on 16 vCPUs (AMD EPYC).", "pymatgen, Ewald sums of magnetic dipoles: 1 s on 4 vCPUs (AMD EPYC).", "r²SCAN+SOC single point, 4 runs (72 atoms, 18 k-points): 5.5 min to 1.7 h each on 16 vCPUs (AMD EPYC), summing to 2.0 h.", "Together these used 33 vCPU-hours."]}}